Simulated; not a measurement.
{"property": "XPS core-level shifts at a defect", "host": "bulk 2H-WS₂", "formula": "WS2", "space_group": "P6_3/mmc", "defect": "N on a site of S next to Ta on a site of W", "symbol": "N_S–Ta_W(0)", "charge": 0, "series": ["Core-level shifts of Ta in bulk 2H-WS₂", "Core-level shifts of the host's atoms around a guest on a site of S next to Ta on a site of W in bulk 2H-WS₂"], "method": "Every value is calculated by DFT, and not measured, in the plane-wave PAW program VASP 6.6.1. The cell has 120 sites, on the measured lattice (Schutte et al., Journal of Solid State Chemistry, 1987, doi:10.1016/0022-4596(87)90057-0), with one mean-value k-point, a cutoff of 410 eV and the PAW files N, S_GW, Ta_pv and W_sv. The start is the lowest state of this charge in an earlier search of many sites, shapes and spins, in r²SCAN and HSE06. Its relaxation is in the meta-GGA r²SCAN, as a closed shell. That state's bonds, charges and core levels are used to choose at most three atoms, within 5.5 Å of the defect. On that structure, r²SCAN, the screened hybrid HSE06 and the GGA PBEsol give each one's binding energy as the difference of two total energies (ΔSCF), without and with a whole core hole. Its electron leaves the cell, the valence electrons relax, and the atoms and the other core electrons are held. The hole has no spin, and there is no spin–orbit coupling. Such an energy holds a constant of the PAW file, so only its shift is given, from a reference in the same supercell. Our own code aligns each cell with the perfect one by its far atoms' core levels, and takes out the potential of a charged defect's images, as Kumagai and Oba's point charges (Phys. Rev. B 89, 195205) in the crystal's calculated static permittivity. Bader charges are from critic2, with the smooth valence density summed in the whole density's basins, so they can differ from all-electron ones. The warm-ups start from neutral atoms' density, which in a charged cell draws a harmless warning from VASP's mixer (BRMIX).", "definitions": "A positive shift is to a higher binding energy. It's that between two peaks of one sample, with one Fermi level, in the limit of few defects. A defect that moves the Fermi level also moves all the peaks together, which isn't counted. A charged defect's own potential is counted, with no screening by free carriers or by a nearby defect of the other sign. The initial-state part is from the Kohn–Sham core level in the ground state, and the screening part is the rest, which is negative where the electrons screen the hole better than at the reference. The final state is the one that an SCF with a closed shell reached, and there are no satellites, widths or intensities. Few atoms lie beside a dilute defect, so a shift doesn't show that its peak could be seen. A small v is a vacancy.", "lab_check": "This method missed its lab check, whose mark was a mean miss of 25%. On 36 shifts of a host's atom with one or two known bonds changed, r²SCAN's mean miss was 0.63 eV, or 56% of the measured shifts' mean size (59% in HSE06 and 52% in PBEsol). Of the 34 that were measured at 0.3 eV or more, it gave 33 the right sign and 1 almost no shift, but it gave the smaller shift of Si–H in silicon the wrong sign. All are lines of O, C, Si, Ge or As, so no metal's line was checked, and none was measured at a lone defect in a bulk crystal. They are of the same bond at a surface, at an interface or in a film, where its strain, screening and charge differ. Our shift was too large in 13 of the 14 where our defect was charged (mostly O–H), and too small in 15 of the 22 where it was neutral. On 6 shifts between two forms of a guest, mostly in heavily doped or implanted samples, r²SCAN's mean miss was 2.55 eV (89%), with every sign right. Most of that miss is from two shifts in SiO₂ between forms of opposite charge, which it made about 2.5 times too large.", "known_error": "In our tests in r²SCAN, a cell about twice as large moved 35 shifts at 16 charged defects by a mean 0.02 eV (1.5% of their mean size) and at most 0.08, and 12 shifts at 6 neutral ones by a mean 0.04 eV (6%) and at most 0.15, at a deep defect in silicon. A cutoff of 600 eV with harder PAW files for the light elements moved 20 shifts by a mean 0.01 eV (0.7%). Like atoms' core levels in the perfect cells differ by up to 0.04 eV, and mostly by under 0.01, so a shift of under 0.1 eV means little. Searching 61 defects again, with three times the random moves, found a lower state at 7 of their 183 stable charges (4%).", "notes": ["In our test on one pair of gas molecules, the frozen core of this PAW file for Ta made the Ta 4f shift 16% larger than all-electron ΔSCF's in PySCF."], "lines": [{"line": "N 1s", "atom": "N1", "which": "the defect's own N", "neighbours_in_r²SCAN": "2 W at 2.00 Å and 1 Ta at 2.03 Å", "Bader_charge_in_r²SCAN_e": -1.24, "against": "the line of N_S(-1) in the same crystal", "no_value": {"r²SCAN": "With the core hole, holes spilt into the valence band."}}, {"line": "Ta 4f", "atom": "Ta2", "which": "the defect's own Ta", "neighbours_in_r²SCAN": "1 N at 2.03 Å and 5 S at 2.45 to 2.48 Å", "Bader_charge_in_r²SCAN_e": 1.86, "against": "the line of Ta_W(-1) in the same crystal", "shift_eV": {"r²SCAN": 0.43, "HSE06": 0.5, "PBEsol": 0.4}, "agreement_between_methods": "The three methods agree on the sign. They span 0.10 eV, or 23% of their mean size.", "parts_in_r²SCAN_eV": {"initial_state": 0.48, "screening": -0.05}, "alignment_and_images_included_in_r²SCAN_eV": 0.19, "reference_sites_in_r²SCAN": [{"neighbours": "6 S at 2.44 Å", "Bader_charge_e": 1.72}]}, {"line": "W 4f", "atom": "W3", "which": "the W whose bonds the defect changes most, or one of several such, which is on or near a site of its own, 2.0 Å from the nearest part of the defect", "neighbours_in_r²SCAN": "1 N at 2.00 Å and 5 S at 2.40 to 2.43 Å", "Bader_charge_in_r²SCAN_e": 1.53, "against": "the line of W in the perfect crystal", "shift_eV": {"r²SCAN": -0.16, "HSE06": -0.11, "PBEsol": -0.16}, "agreement_between_methods": "The three methods agree on the sign. They span 0.05 eV, or 35% of their mean size.", "parts_in_r²SCAN_eV": {"initial_state": -0.12, "screening": -0.04}, "alignment_and_images_included_in_r²SCAN_eV": -0.14, "reference_sites_in_r²SCAN": [{"neighbours": "6 S at 2.40 Å", "Bader_charge_e": 1.38}]}], "structure_in_r²SCAN": {"shape": "One N lies 0.58 Å from a 3-fold site of S, with 2 W at 2.00 Å and 1 Ta at 2.03 Å. One Ta lies on a 6-fold site of W, with 1 N at 2.03 Å, 5 S at 2.45 to 2.48 Å and 2 W at 3.03 Å. Those two atoms are 2.03 Å apart.", "largest_force_eV_per_Å": 0.02, "triplet_above_the_closed_shell_at_this_structure_and_k_point_eV": 0.41, "nearest_and_most_shifted_atoms": {"columns": "atom, x, y and z (Å from the defect's middle), Bader charge (e), and initial-state shift (eV; N 1s, S 2p, Ta 4f and W 4f) from its own site in the perfect crystal, or for one of the defect's own atoms from its reference", "rows": ["N1 0.000 -0.885 0.493 -1.24 +0.63", "Ta2 0.000 0.885 -0.493 +1.86 +0.48", "W3 1.495 -1.749 -0.521 +1.53 -0.12", "W4 -1.495 -1.747 -0.523 +1.53 -0.12", "S5 -1.596 1.863 1.084 -0.75 -0.35", "S6 1.597 1.868 1.084 -0.75 -0.35", "S7 -1.608 1.893 -2.045 -0.75 -0.39", "S8 1.610 1.897 -2.043 -0.76 -0.38", "S9 0.001 -0.890 -2.229 -0.72 -0.56", "S10 1.548 -3.560 1.066 -0.69 -0.14", "S11 -3.093 -0.855 1.065 -0.70 -0.15", "S12 3.094 -0.854 1.066 -0.70 -0.16", "S13 -1.554 -3.562 1.064 -0.69 -0.13", "W14 -3.174 0.970 -0.480 +1.37 -0.15", "W15 3.176 0.975 -0.478 +1.37 -0.15", "W16 -1.593 3.699 -0.471 +1.37 -0.12"]}, "references": {"N_S(-1)": "One N lies 0.53 Å from a 3-fold site of S, with 3 W at 2.03 Å.", "Ta_W(-1)": "One Ta lies on a 6-fold site of W, with 6 S at 2.44 Å."}, "primitive_cell_Å": ["3.1530 0.0000 0.0000", "-1.5765 2.7306 0.0000", "0.0000 0.0000 12.3230"], "supercell_matrix": [[0, -4, 0], [1, 0, 1], [-5, -3, 0]], "nearest_image_Å": 12.6}, "run_times": ["r²SCAN relaxation in VASP, with core levels and a triplet's single point, 3 runs (120 atoms): 454 to 993 s each on 16 vCPUs (AMD EPYC, Intel Xeon).", "r²SCAN relaxation of the perfect cell in VASP, with core levels (120 atoms): 314 s on 16 vCPUs (AMD EPYC).", "r²SCAN single point in VASP, and its Bader charges in critic2, 4 runs (120 atoms): 155 to 294 s each on 16 vCPUs (AMD EPYC, Intel Xeon).", "r²SCAN single points without a core hole and with each, in VASP, from a semilocal warm-up, 5 runs (120 atoms): 238 to 618 s each on 16 vCPUs (AMD EPYC, Intel Xeon).", "HSE06 single point without a core hole, in VASP, from a semilocal warm-up, 3 runs (120 atoms): 916 to 1,563 s each on 16 vCPUs (AMD EPYC, Intel Xeon).", "HSE06 single point with a core hole, in VASP, from a semilocal warm-up, 5 runs (120 atoms): 984 to 2,239 s each on 16 vCPUs (AMD EPYC, Intel Xeon).", "PBEsol single points without a core hole and with each, in VASP, from a semilocal warm-up, 4 runs (120 atoms): 216 to 401 s each on 16 vCPUs (AMD EPYC, Intel Xeon).", "PBEsol single point without a core hole, in VASP, from a semilocal warm-up (120 atoms): 103 s on 16 vCPUs (AMD EPYC)."]}